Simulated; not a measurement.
{"material": "5 layers of MoS₂, stacked as AbA CaC AbA BcB CaC", "series": ["5 layers of MoS₂: the stacking changes"], "method": "Plane-wave PAW DFT in VASP, with static nuclei and a dipole correction, for a free-standing stack. It's relaxed in r²SCAN+rVV10 at 380 eV and 12×12 k-points, and again in each of rev-vdW-DF2, optB86b-vdW and LDA, on that method's own lattice. The lattice is the lone layer's. HSE06-D3(BJ) gives single points on the r²SCAN+rVV10 structures, at 350 eV and 6×6 k-points. Levels are generalised Kohn–Sham ones, on the mesh and the lines of symmetry, or for HSE06 on its mesh and at the main method's edges and valleys. Spin–orbit coupling is left out unless it's named, and starts with spin were tried in r²SCAN+rVV10. Each layer's type of structure is assumed, and it may never have been made in that form. The stacking is chosen, and keeps its threefold symmetry. It needn't be the lowest. The FFT grids are set by hand, so that compared runs share them, and VASP warns wherever one is under its accurate size.", "definitions": "A stacking's letters are its planes' sites from the bottom, with capitals for the anions and a space between layers. Two layers are parallel if the sites run the same way from the first plane of each to its second. The binding energy is against the layers alone on the same lattice, per area of one interface, and a spacing is between the facing planes of atoms. The potential's step is the electrostatic potential in the vacuum above less that below, and so is positive where the dipole points up. An electron's vacuum level is that much higher below than above. The polarisation is the dipole per area, which is ε₀ times the step. The moved electrons are those that cross the middle of a gap as the layers are put together.", "known_errors": ["Against measurements, r²SCAN+rVV10's mean absolute error, as a share of their mean, is 16% for the steps of BN's and four dichalcogenides' parallel stacks of 2 to 6 layers (chiefly Wang et al., arXiv:2108.07659, and Cao et al., arXiv:2407.20303; 14 values, mostly too low; 18% in changes between like cases, with 13 of 16 the right way; mark met); 0.3% for hexagonal layers' lattice constants, against their bulk crystals' (11 values, mostly too high; 2.2% in changes between like cases, with 53 of 53 the right way; mark met); 1.6% for the distances between layers' middles, against their bulk crystals' (13 values, mostly too high; 3.4% in changes between like cases, with 67 of 67 the right way; mark met). The marks are our own, and were set beforehand.", "r²SCAN+rVV10's steps are 10% off measured ones in bilayers and 20% in thicker stacks, for BN and dichalcogenides. It puts MoS₂'s above those of WS₂, MoSe₂ and WSe₂, where the one study of all four puts it lowest.", "The LDA has no long-range dispersion. Its binding energies in an early sample of bilayers differ from r²SCAN+rVV10's by 34% (144 cases, mostly below, and 50% at worst).", "Band edges and gaps weren't checked against measurements. These methods' gaps, HSE06's included, are usually under a free layer's quasiparticle gap."], "layers": [{"layer": "MoS₂", "structure": "trigonal prismatic (H)", "r²SCAN+rVV10": {"own_lattice_constant_A": 3.171, "strain_percent": 0.0, "size_of_its_own_step_V": 0.0}}], "each_layer_against_the_one_below": ["parallel", "parallel", "parallel", "parallel"], "lattice_constant_A": {"r²SCAN+rVV10": 3.171, "rev-vdW-DF2": 3.163, "optB86b-vdW": 3.161, "LDA": 3.12}, "binding_energy_meV_per_A2": {"r²SCAN+rVV10": 22.13, "LDA": 12.59}, "spacings_from_the_bottom_A": {"r²SCAN+rVV10": [3.103, 3.094, 3.093, 3.102], "rev-vdW-DF2": [3.02, 3.019, 3.017, 3.019], "optB86b-vdW": [3.037, 3.036, 3.034, 3.036], "LDA": [2.891, 2.9, 2.898, 2.89]}, "potential's_step_mV": {"r²SCAN+rVV10": -112.8, "rev-vdW-DF2": -126.2, "optB86b-vdW": -119.3, "LDA": -165.0, "HSE06-D3(BJ)": -103.3}, "methods_agree_on_its_sign": "yes", "polarisation_pC_per_m": {"r²SCAN+rVV10": -0.999, "rev-vdW-DF2": -1.117, "optB86b-vdW": -1.056, "LDA": -1.461, "HSE06-D3(BJ)": -0.915}, "rise_of_the_mean_potential_at_the_atoms_from_each_layer_to_the_next_mV": {"r²SCAN+rVV10": [61.6, -55.2, -56.6, -62.6], "rev-vdW-DF2": [70.0, -61.7, -63.2, -71.2], "rev-vdW-DF2 with spin–orbit coupling": [70.0, -61.6, -63.1, -71.2], "optB86b-vdW": [65.5, -58.3, -59.7, -66.8], "LDA": [95.0, -81.1, -82.2, -96.5], "HSE06": [56.2, -50.6, -51.8, -57.0]}, "electrons_moved_up_across_each_gap_1e12_per_cm2": {"r²SCAN+rVV10": [-1.81, 1.79, 1.77, 1.78]}, "gap_eV": {"r²SCAN+rVV10": 1.048, "rev-vdW-DF2": 0.916, "rev-vdW-DF2 with spin–orbit coupling": 0.886, "optB86b-vdW": 0.95, "LDA": 0.761, "HSE06": 1.464}, "valence_and_conduction_edges_against_the_vacuum_above_eV": {"r²SCAN+rVV10": [-5.604, -4.555], "rev-vdW-DF2": [-5.622, -4.706], "rev-vdW-DF2 with spin–orbit coupling": [-5.619, -4.732], "optB86b-vdW": [-5.589, -4.639], "LDA": [-5.536, -4.774], "HSE06": [-5.835, -4.372]}, "their_places": {"r²SCAN+rVV10": ["Γ, with 2%, 10%, 30%, 43% and 16% on the layers from the bottom", "K, with 0%, 100%, 0%, 0% and 0% on the layers from the bottom"], "rev-vdW-DF2 with spin–orbit coupling": ["Γ, with 1%, 8%, 28%, 46% and 18% on the layers from the bottom", "0.56 of the way from Γ to K, with 14%, 44%, 30%, 10% and 2% on the layers from the bottom"], "HSE06": ["Γ, with 2%, 11%, 32%, 41% and 14% on the layers from the bottom", "K, with 0%, 100%, 0%, 0% and 0% on the layers from the bottom"]}, "r²SCAN+rVV10_structure": {"cell_A": [[2.7463, -1.5856, 0.0], [2.7463, 1.5856, 0.0], [0.0, 0.0, 43.0]], "fractional_positions": {"S": "0.0000 0.0000 0.1747; 0.0000 0.0000 0.2472; 0.6667 0.6667 0.3193; 0.6667 0.6667 0.3918; 0.0000 0.0000 0.4638; 0.0000 0.0000 0.5363; 0.3333 0.3333 0.6082; 0.3333 0.3333 0.6807; 0.6667 0.6667 0.7528; 0.6667 0.6667 0.8253", "Mo": "0.3333 0.3333 0.2109; 0.0000 0.0000 0.3556; 0.3333 0.3333 0.5000; 0.6667 0.6667 0.6444; 0.0000 0.0000 0.7890"}}, "run_times": ["r²SCAN+rVV10 relaxation in VASP, 3 runs (3 atoms): 91 to 119 s each on 8 vCPUs (AMD EPYC).", "r²SCAN+rVV10 relaxation in VASP (15 atoms): 757 s on 16 vCPUs (AMD EPYC).", "r²SCAN+rVV10 single point and bands in VASP (15 atoms): 292 s on 32 vCPUs (AMD EPYC).", "rev-vdW-DF2 relaxation in VASP, 3 runs (3 to 15 atoms): 71 to 685 s each on 8 vCPUs (AMD EPYC).", "rev-vdW-DF2 single point and bands in VASP (15 atoms): 241 s on 16 vCPUs (Intel Xeon).", "rev-vdW-DF2 single point and bands with spin–orbit coupling in VASP (15 atoms): 934 s on 32 vCPUs (AMD EPYC).", "optB86b-vdW relaxation in VASP, 3 runs (3 to 15 atoms): 59 to 689 s each on 8 vCPUs (AMD EPYC).", "optB86b-vdW single point and bands in VASP (15 atoms): 373 s on 16 vCPUs (AMD EPYC).", "LDA relaxation in VASP, 3 runs (3 to 15 atoms): 29 to 784 s each on 8 vCPUs (AMD EPYC).", "LDA single point and bands in VASP (15 atoms): 168 s on 16 vCPUs (Intel Xeon).", "r²SCAN+rVV10 single points with spin in VASP (15 atoms): 971 s on 16 vCPUs (AMD EPYC).", "r²SCAN+rVV10 single points of the layers, together and alone, in VASP (15 atoms): 529 s on 16 vCPUs (AMD EPYC).", "HSE06-D3(BJ) single point in VASP (15 atoms): 990 s on 32 vCPUs (AMD EPYC)."]}